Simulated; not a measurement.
{"formula": "Ag3Sn", "space_group": "Pmmn", "property": "electron–phonon coupling and superconductivity", "method": {"name": "Harmonic phonons and their coupling to the electrons by linear response in r²SCAN, without spin–orbit coupling, and then the isotropic Eliashberg equations, with an assumed μ* of 0.13, the conventional value (arXiv:cond-mat/9604124), which we take at the phonons' root mean square energy", "program": "dft", "known_error": "In our tests on 39 superconductors it gave 0.3 to 5.5 times the measured transition temperature, and typically 1.3 times, on 20 its λ was typically 1.5 times the value inferred from experiment, and a few metals that hardly superconduct, or don't, got transitions of up to 12 K."}, "notes": ["The mesh of phonons stands for a supercell 11 Å wide. The electrons' smearing of 0.4 eV, with which the phonons were calculated, can hide a weak charge-density wave.", "A transition temperature of zero means that none was found down to 0.1 K.", "The remaining notes are on the crystal's structure and ground state.", "r²SCAN puts grey tin, the reference for Sn, about 0.1 eV per atom too far below white tin, the metal (against the real difference in Mehl et al., arXiv:2010.07168). So a metal's formation energy can be about 0.1 eV too high for each Sn atom, as our fit to measured intermetallics also finds, with a wide scatter. That changes its energy above the hull only where elemental Sn is a competing phase."], "values": {"electron_phonon_coupling_lambda": 0.35, "lambda_by_the_element_that_moves": {"Ag": 0.26, "Sn": 0.09}, "three_lowest_branches_share_of_lambda_percent": 23, "most_strongly_coupled_share_of_the_zone_that_gives_half_of_lambda_percent": 42, "superconducting_temperature_K": 0.0, "superconducting_temperature_at_other_mu_star_K": {"0.10": 0.15, "0.16": 0}, "superconducting_temperature_anisotropic_K": 0.0, "sommerfeld_coefficient_with_phonon_enhancement_mJ_per_K2_per_mol_of_formula_units": 3.3, "states_of_both_spins_at_fermi_level_per_eV_per_atom": 0.26, "plasma_energy_eV": 6.6, "root_mean_square_fermi_speed_1e6_m_per_s": 1.11, "coupling_weighted_logarithmic_mean_phonon_energy_meV": 9.1, "coupling_weighted_root_mean_square_phonon_energy_meV": 11, "lambda_times_mean_square_phonon_energy_meV2": 39, "phonon_energy_below_which_half_of_lambda_lies_meV": 9.1, "highest_phonon_energy_meV": 19}, "measured": ["Measured: superconducting temperature 1.36 K."], "structure": {"origin_choice": 2, "cell": {"a": 4.801, "b": 6.005, "c": 5.219}, "sites": [["Ag", "2a", 0.25, 0.25, 0.1731], ["Ag", "4e", 0.25, 0.0004, 0.6623], ["Sn", "2b", 0.25, 0.75, 0.1679]], "relaxed_in": "r²SCAN", "starting_structure": "a measured one from the Crystallography Open Database"}, "ground_state": {"method": "r²SCAN", "program": "dft", "energy_above_hull_meV_per_atom": 19, "magnetic_order": "none"}, "notes_on_the_results": {"notes": ["With an eighth of the points on the mesh for the Fermi surface, λ comes out 2% higher. The full mesh's density of states is within 3% of the converged one. The phonons' own mesh wasn't refined. The phonons were calculated directly at only some of the wavevectors that would double the primitive cell, so an instability there could be missed. They are only interpolated at q = (0, 0.5, 0), q = (0, 0.5, 0.5), q = (0.5, 0.5, 0) and q = (0.5, 0.5, 0.5) in the reciprocal axes of the cell that is given."]}, "run_times": {"this_property": ["r²SCAN single point, 2 runs (8 atoms): 9 s (72 k-points) and 11 s (560 k-points) on 4 vCPUs.", "r²SCAN relaxation, 2 runs (8 atoms, 5 steps): 15 s (560 k-points) and 22 s (252 k-points) on 4 vCPUs.", "r²SCAN DFPT electron–phonon coupling with its ground state, Boltzmann resistivity and Eliashberg equations (8 atoms, 216 k-points, 8-point q-mesh, 4,096-point fine k- and q-mesh): 29 min on 60 vCPUs (AMD EPYC).", "Together these used 29 vCPU-hours."]}}